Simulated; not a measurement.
{"formula": "Tl3NbS4", "space_group": "I-43m", "property": "Seebeck coefficient against doping and temperature", "of": {"carriers": "holes"}, "method": {"name": "Boltzmann equation at a constant relaxation time, on r²SCAN's bands with spin–orbit coupling and without rVV10", "program": "The DFT code and BoltzTraP2 26.3.1", "known_error": "In our only tests with gaps over 1 eV in r²SCAN, on three oxides and TiCoSb, whose gaps reach 2.2 eV, it fell short of all 14 measured coefficients, typically by a third."}, "notes": ["BoltzTraP2 interpolated the bands from 94 k-points that symmetry leaves distinct, and misses further points near the edges by about 2 meV.", "Each mass is that of one parabolic band with as many holes and the same conductivity or Seebeck coefficient.", "While one sign of carrier conducts, the coefficient depends on how the relaxation time changes with energy, and not on its length. The second set of values has scattering in proportion to the density of states, which in doped crystals missed measurements by more, nearly always falling short, and sometimes had the wrong sign.", "The highest power factor is sought among the dopings of 10¹⁷ to 10²¹ per cm³ that give the coefficient the carriers' own sign, and leave the Fermi level within 0.5 eV of the gap.", "Doping only moves the Fermi level in the static crystal's bands, which is crude at 10²¹ per cm³. Phonon drag and polarons are left out, and whether the crystal can be so doped or so heated isn't calculated.", "The remaining notes are on the crystal's structure and ground state.", "The gap in r²SCAN+rVV10 is typically 20 to 30% too narrow, by our tests.", "With spin–orbit coupling a gap in r²SCAN+rVV10 is usually too narrow, so it needn't be nearer the real one than the gap without."], "values": {"net_doping_per_cm3": [1e+18, 1e+19, 1e+20, 1e+21], "seebeck_coefficient_microvolt_per_K": {"300 K": [652, 454, 260, 92], "600 K": [730, 532, 335, 144], "900 K": [773, 575, 377, 183]}, "seebeck_coefficient_with_scattering_by_density_of_states_microvolt_per_K": {"300 K": [597, 399, 208, 52], "600 K": [679, 480, 284, 97], "900 K": [725, 527, 329, 136]}, "conductivity_over_relaxation_time_1e18_per_ohm_m_s": {"300 K": [0.029, 0.29, 2.9, 26], "600 K": [0.024, 0.24, 2.4, 21], "900 K": [0.018, 0.18, 1.8, 16]}, "fermi_level_below_the_valence_band_top_eV": {"300 K": [-0.13, -0.07, -0.01, 0.09], "600 K": [-0.32, -0.2, -0.08, 0.06], "900 K": [-0.54, -0.36, -0.18, 0.02]}, "conductivity_mass_in_electron_masses": {"300 K": [0.96, 0.96, 0.97, 1.1], "600 K": [1.2, 1.2, 1.2, 1.4], "900 K": [1.5, 1.5, 1.6, 1.7]}, "seebeck_mass_in_electron_masses": {"300 K": [3.4, 3.4, 3.4, 3.3], "600 K": [3.1, 3.1, 3.1, 2.9], "900 K": [2.9, 2.9, 2.9, 2.8]}, "highest_power_factor_over_relaxation_time_1e10_W_per_m_K2_s": {"300 K": 26, "600 K": 45, "900 K": 54}, "doping_at_that_power_factor_per_cm3": {"300 K": 4e+20, "600 K": 7e+20, "900 K": 1e+21}, "seebeck_coefficient_at_that_power_factor_microvolt_per_K": {"300 K": 148, "600 K": 178, "900 K": 186}, "gap_of_these_bands_eV": 2.2}, "structure": {"cell": {"a": 7.638}, "sites": [["Tl", "6b", 0, 0.5, 0.5], ["Nb", "2a", 0, 0, 0], ["S", "8c", 0.1726, 0.1726, 0.1726]], "relaxed_in": "r²SCAN+rVV10", "starting_structure": "a calculated one from the Materials Project"}, "ground_state": {"method": "r²SCAN+rVV10", "program": "dft", "energy_above_hull_meV_per_atom": 0, "magnetic_order": "none"}, "notes_on_the_results": {"notes": ["The bands have a gap of 2.20 eV, against a gap of 2.61 eV without spin–orbit coupling.", "Within 0.3 eV of their top, the valence bands have maxima at N (6 valleys). Valleys with a barrier of under 15 meV between them count as one."]}, "run_times": {"this_property": ["r²SCAN single point, 2 runs (8 atoms): 6 s (4×4×4 k-mesh) and 9 s (6×6×6 k-mesh) on 4 vCPUs.", "r²SCAN single point with band energies, 2 runs (8 atoms, 4×4×4 k-mesh): 9 s (bands at 27 k-points) and 10 s (bands at 32 k-points) on 4 vCPUs (AMD EPYC).", "r²SCAN+SOC single point with band energies, 3 runs (8 atoms, 4×4×4 k-mesh): from 9 s (bands at 16 k-points) to 22 s (bands at 71 k-points) on 16 vCPUs, summing to 51 s.", "BoltzTraP2, band interpolation and Boltzmann transport (8 atoms, 22 bands, 94 irreducible k-points): 11 s on 4 vCPUs (AMD EPYC).", "BoltzTraP2, band interpolation and search for valleys (8 atoms, 22 bands, 94 irreducible k-points): 4 s on 4 vCPUs (AMD EPYC).", "Together these used 17 vCPU-minutes."]}}